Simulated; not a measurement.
{"formula": "TlBiTe2", "space_group": "R-3m", "property": "dielectric response", "method": {"name": "r²SCAN perturbation theory for the field, and r²SCAN+rVV10 finite displacements for the vibrations, at 0 K", "program": "dft", "known_error": "In our tests of r²SCAN on salts of Pb or Bi, without spin–orbit coupling, the static permittivity was typically 17% from the measured one and up to 68% (12 crystals), and the electronic permittivity was typically 26% too low where it was over 10 (6 crystals)."}, "notes": ["The indices and the reflectance, at normal incidence, hold well below the gap and above the vibrations, and the polarisability is by Clausius and Mossotti's relation. A single permittivity is a mean over directions, and the single index and the reflectance follow from the mean electronic permittivity. The principal indices are listed lowest first, and the birefringence is their spread.", "Tensors have x along a and y in the plane of a and b, and a Born tensor is that of the atom at its site's listed position, with a row for each direction of the field.", "The listed frequencies are harmonic, at Γ and transverse, with each degenerate set given once. Stability away from Γ wasn't calculated.", "The remaining notes are on the crystal's structure and ground state.", "Without spin–orbit coupling, the gap in r²SCAN+rVV10 of a compound of Pb, Bi or Po can be far wider than the real one, as it is in PbTe and Bi₂Te₃.", "With spin–orbit coupling a gap in r²SCAN+rVV10 is usually too narrow, so it needn't be nearer the real one than the gap without."], "caution": "Some of these results are doubtful; see the notes after them.", "values": {"static_permittivity": 95.3, "electronic_permittivity": 23.3, "ionic_permittivity": 72.0, "refractive_index": 4.82, "principal_refractive_indices": [4.638, 4.913, 4.913], "birefringence": 0.275, "reflectance_below_the_gap": 0.431, "electronic_polarisability_Å3_per_formula_unit": 29.2, "static_permittivity_tensor": [[111, 0, 0], [0, 111, 0], [0, 0, 64.6]], "electronic_permittivity_tensor": [[24.1, 0, 0], [0, 24.1, 0], [0, 0, 21.5]], "born_charges_e": [{"site": "Tl", "mean": 2.96, "tensor": [[2.28, 0, 0], [0, 2.28, 0], [0, 0, 4.34]]}, {"site": "Bi", "mean": 6.94, "tensor": [[8.36, 0, 0], [0, 8.36, 0], [0, 0, 4.1]]}, {"site": "Te", "mean": -4.95, "tensor": [[-5.32, 0, 0], [0, -5.32, 0], [0, 0, -4.22]]}], "infrared_active_frequencies_cm-1": [46, 50, 57, 111], "permittivity_that_each_adds": [0.34, 12.5, 57.3, 1.83], "other_optical_frequencies_cm-1": [101, 109], "highest_polar_longitudinal_frequency_cm-1": 130}, "structure": {"cell": {"a": 4.522, "c": 23.504}, "sites": [["Tl", "3a", 0, 0, 0], ["Bi", "3b", 0, 0, 0.5], ["Te", "6c", 0, 0, 0.242]], "relaxed_in": "r²SCAN+rVV10", "starting_structure": "a calculated one from the Materials Project"}, "ground_state": {"method": "r²SCAN+rVV10", "program": "dft", "energy_above_hull_meV_per_atom": 0, "magnetic_order": "none"}, "notes_on_the_results": {"notes": ["The least direct gap is only 0.55 eV in r²SCAN+rVV10, whose gaps are usually too narrow, and spin–orbit coupling is left out, so the electronic permittivity and the figures that follow from it may be far off.", "Of the 72.0 that the ions add to the mean permittivity, 57.3 comes from the vibration at 57 cm⁻¹ (kinetic energy 53% Te and 46% Bi) and 12.5 from that at 50 cm⁻¹ (64% Tl and 34% Te). The lowest vibration that adds 0.1 or more is at 46 cm⁻¹ (68% Tl and 23% Bi), and adds 0.34. The polar vibrations' mean frequency, weighted by what each adds and taken over inverse squares, is 56 cm⁻¹.", "The lowest optical vibration's kinetic energy is 68% Tl and 23% Bi, and the highest one's 67% Bi and 28% Te.", "Spin–orbit coupling closes the gap in r²SCAN+rVV10, so these values, which leave it out, may be far off.", "The structure's symmetry forbids piezoelectricity."]}, "run_times": {"this_property": ["r²SCAN+rVV10 finite-difference Γ-point phonons with their ground state (4 atoms, 256 k-points): 16 s on 16 vCPUs (AMD EPYC).", "r²SCAN DFPT permittivity and Born charges with their ground state (4 atoms, 256 k-points, further k-points of its own for the field's response): 40 s on 16 vCPUs (Intel Xeon).", "Together these used 15 vCPU-minutes."]}}